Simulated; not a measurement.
{"formula": "Tl4TeS", "space_group": "C2/c", "property": "orbital make-up of the electronic states", "method": {"name": "r²SCAN+rVV10, with Löwdin's projections of the states", "program": "our DFT code", "known_error": "In our tests on 61 crystals, our DFT code and VASP agreed within 0.05 eV on a centre and 1 point on a share nine times in ten, but another choice of orbitals often changes a share by 10 to 60% of itself, and typically moves a centre by 0.1 eV, or by 0.3 for an early metal's d and 0.7 for a metal's p."}, "notes": ["Our DFT code projects the states on free atoms' orbitals, made orthogonal by Löwdin's method, and our own script averages over energy, so counts and shares are approximate.", "A shell's centre is the mean energy of the middle 80% of its filled states, over all its element's atoms, and its marks are the means around their 10% and 90% points. Its count includes its share of the bonds, so a formally empty shell has one too.", "Energies are from the valence-band top, and states are counted down to −17 eV. A shell may have gaps between its marks, so its centre is a mean and needn't be a level. Weight in a distant band can pull a mark far out, and the centre too.", "The shares of the highest filled and the lowest empty state are means over any states that are degenerate with them. Those within 0.3 eV can differ, since a flatter band nearby can outweigh that state.", "The rest of the states lies in shells that aren't named, such as most elements' outer s, or in no orbital, as between the atoms.", "These states are calculated without spin–orbit coupling, which would split Te 5p and Tl 6p.", "The remaining notes are on the crystal's structure and ground state.", "Without spin–orbit coupling, a narrow gap in r²SCAN+rVV10 of a compound of Sb, Te, Hg or Tl can be too wide as well as too narrow.", "With spin–orbit coupling a gap in r²SCAN+rVV10 is usually too narrow, so it needn't be nearer the real one than the gap without."], "values": {"filled_shells": {"Tl 6s": {"electrons_per_atom": 1.7, "centre_eV": -5.06, "lower_mark_eV": -7.1, "upper_mark_eV": -1.2}, "Tl 6p": {"electrons_per_atom": 1.2, "centre_eV": null, "lower_mark_eV": null, "upper_mark_eV": -1.1}, "Te 5s": {"electrons_per_atom": 1.7, "centre_eV": -10.6, "lower_mark_eV": -11.9, "upper_mark_eV": -7.3}, "Te 5p": {"electrons_per_atom": 4.3, "centre_eV": -1.91, "lower_mark_eV": -5.3, "upper_mark_eV": -0.7}, "S 3p": {"electrons_per_atom": 4.6, "centre_eV": -2.2, "lower_mark_eV": -5.7, "upper_mark_eV": -0.8}}, "shares_within_0.3_eV_of_the_valence_band_top_percent": {"Te 5p": 40, "Tl 6s": 30, "S 3p": 16, "Tl 6p": 12, "the rest": 1}, "shares_within_0.3_eV_of_the_conduction_band_bottom_percent": {"Tl 6p": 76, "Te 5s": 6, "Tl 6s": 5, "Te 5p": 4, "S 3p": 3, "the rest": 5}, "shares_of_the_highest_filled_state_percent": {"Te 5p": 39, "Tl 6s": 37, "S 3p": 17, "Tl 6p": 7, "the rest": 1}, "shares_of_the_lowest_empty_state_percent": {"Tl 6p": 80, "Te 5s": 12, "S 3p": 2, "Tl 6s": 1, "Te 5p": 1, "the rest": 4}}, "structure": {"cell": {"a": 9.191, "b": 13.616, "c": 7.022, "beta": 121.9}, "sites": [["Tl", "8f", 0.1144, 0.1824, 0.1085], ["Tl", "8f", 0.2208, 0.424, 0.3366], ["Te", "4e", 0, 0.6275, 0.25], ["S", "4e", 0, 0.9587, 0.25]], "relaxed_in": "r²SCAN+rVV10", "starting_structure": "a calculated one from the Alexandria database"}, "ground_state": {"method": "r²SCAN+rVV10", "program": "our DFT code", "energy_above_hull_meV_per_atom": 32, "magnetic_order": "none"}, "notes_on_the_results": {"notes": ["Part of Tl 6p lies far down, among the s bands, which pull its lower mark down to −11.3 eV, and can pull its centre too, which comes out at −3.99 eV, so neither is given as a value."]}, "run_times": {"this_property": ["Our DFT code, r²SCAN+rVV10 single point with density of states (12 atoms, 5×5×5 k-mesh, 9×9×9 k-mesh for the density of states): 91 s on 16 vCPUs (Intel Xeon)."]}}